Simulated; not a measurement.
{"formula": "BaTiS3", "space_group": "Cmc2_1", "property": "spontaneous polarisation and its reversal", "method": {"name": "r²SCAN, with a search for a non-polar structure from which the Berry phase could be followed, at 0 K", "program": "The DFT code, with our own scripts for that search", "known_error": "In our tests on eight crystals a second program repeated the reference's energy within about 4 meV per atom, but those references all had sound paths to their crystals, and lay less than 200 meV per atom above them."}, "notes": ["The reference was relaxed with its symmetry held, and is given with its own axes, origin and order of sites.", "Of two far references that were found, DFT was given only the one that a learned potential, PET-OMat, chose after relaxing each itself. No value here is the potential's.", "References were sought only in the crystal's primitive cell. An antipolar order that needs a larger cell wasn't tried, and could lie far lower, even below the crystal."], "caution": "Some of these results are doubtful; see the notes after them.", "values": {"spontaneous_polarisation_μC_per_cm2": null, "switching_barrier_upper_bound_meV_per_atom": null, "polar_well_depth_upper_bound_meV_per_atom": 9.9, "ideal_switching_field_upper_bound_MV_per_cm": null, "reference_energy_above_the_crystal_meV_per_atom": 9.9, "reference_structure": {"space_group": "P6_3/mmc", "cell": {"a": 6.781, "c": 5.84}, "sites": [["Ba", "2c", "1/3", "2/3", 0.25], ["Ti", "2a", 0, 0, 0], ["S", "6h", 0.8351, 0.6702, 0.25]]}}, "structure": {"cell": {"a": 6.798, "b": 11.794, "c": 5.836}, "sites": [["Ba", "4a", 0, 0.1655, 0], ["Ti", "4a", 0, 0.4772, 0.2654], ["S", "4a", 0, 0.328, 0.5052], ["S", "8b", 0.2444, 0.4211, 0.9911]], "relaxed_in": "r²SCAN", "starting_structure": "a calculated one from the Open Quantum Materials Database"}, "ground_state": {"method": "r²SCAN", "program": "dft", "energy_above_hull_meV_per_atom": 0, "magnetic_order": "none"}, "notes_on_the_results": {"notes": ["No polarisation or barrier is given. The reference is a non-polar structure halfway to the reversed crystal, but it has no gap, or one under 0.15 eV, in r²SCAN (whose gaps are usually too narrow). Each atom is taken straight to a nearby place of its kind in the reversed copy, so routes on which a group turns far, and most on which layers slide, aren't tried.", "The search went on to far references, which take a large shear, or a shift of over 1.2 Å for some atom or 0.56 Å as a root mean square. Their paths' values are printed only for comparison, since a real crystal may well not switch by so long a route.", "A far one, in space group C222_1, lies 90.8 meV per atom above the crystal. Its unrelaxed path's barrier is 90.8 meV per atom, and it carries 54.5 μC/cm².", "The remaining notes are on the crystal's structure and ground state.", "In r²SCAN, a gap as narrow as this crystal's is often half the real one, or less."]}, "run_times": {"this_property": ["r²SCAN relaxation, 3 runs (10 atoms): from 12 s (72 k-points, 2 steps) to 49 s (96 k-points, 7 steps) on 4 vCPUs (Intel Xeon), summing to 1.7 min.", "r²SCAN relaxation (10 atoms, 192 k-points, 3 steps): 8 s on 16 vCPUs (Intel Xeon).", "r²SCAN single point with band energies, 3 runs (10 atoms): from 6 s (90 k-points, bands at 115 k-points) to 18 s (90 k-points, bands at 545 k-points) on 16 vCPUs, summing to 36 s.", "r²SCAN single point with band energies, 2 runs (10 atoms): 15 s (96 k-points, bands at 11 k-points) and 16 s (90 k-points, bands at 31 k-points) on 4 vCPUs (Intel Xeon).", "The learned potential PET-OMat, screening of polarisation-switching paths (10 atoms, 2 paths): 16 s on 4 vCPUs (AMD EPYC).", "r²SCAN single point (10 atoms, 126 k-points): 22 s on 4 vCPUs (Intel Xeon).", "r²SCAN single point with Berry-phase polarisation, 9 runs (10 atoms, 392 k-points): 9 to 25 s each on 16 vCPUs, summing to 2.5 min.", "r²SCAN single point with Berry-phase polarisation (10 atoms, 392 k-points): 35 s on 4 vCPUs (Intel Xeon).", "Together these used 65 vCPU-minutes."]}}